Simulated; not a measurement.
{"formula": "Li3AgPu2S6", "space_group": "C2/m", "property": "orbital make-up of the electronic states", "method": {"name": "r²SCAN, with Löwdin's projections of the states", "program": "our DFT code", "known_error": "In our tests on 61 crystals, our DFT code and VASP agreed within 0.05 eV on a centre and 1 point on a share nine times in ten, but another choice of orbitals often changes a share by 10 to 60% of itself, and typically moves a centre by 0.1 eV, or by 0.3 for an early metal's d and 0.7 for a metal's p."}, "notes": ["Our DFT code projects the states on free atoms' orbitals, made orthogonal by Löwdin's method, and our own script averages over energy, so counts and shares are approximate.", "A shell's centre is the mean energy of the middle 80% of its filled states, over all its element's atoms, and its marks are the means around their 10% and 90% points. Its count includes its share of the bonds, so a formally empty shell has one too.", "Energies are from the valence-band top, and states are counted down to −12 eV, or −17 for Pu 6d and S 3p. A shell may have gaps between its marks, so its centre is a mean and needn't be a level. Weight in a distant band can pull a mark far out, and the centre too.", "In reality the 5f states of Pu are much changed by spin–orbit coupling and by correlation, which are left out, so their figures are only a rough guide.", "The shares of the highest filled and the lowest empty state are means over any states that are degenerate with them. Those within 0.3 eV can differ, since a flatter band nearby can outweigh that state.", "The rest of the states lies in shells that aren't named, such as most elements' outer s, or in no orbital, as between the atoms. Most metals' empty p shells aren't projected on, so their neighbours' counts and shares take in part of that weight.", "The d shell of Pu is wide enough to take in part of the neighbours' states, so its weight in the filled states can be too high.", "The remaining notes are on the crystal's structure and ground state.", "A partly filled 5f shell has several states in r²SCAN, and a calculation can end in one that is up to 0.1 eV per atom above the lowest, with another gap and another ranking of the magnetic orders.", "r²SCAN puts the filled 5f levels of plutonium too high and the empty ones too low, so the real gap may be much wider than r²SCAN's.", "r²SCAN can choose the wrong magnetic order, or give one to a crystal that really has none."], "caution": "The crystal's structure or ground state is in some doubt; see the notes after the results.", "values": {"filled_shells": {"Ag 4d": {"electrons_per_atom": 9.8, "centre_eV": -3.12, "lower_mark_eV": -4.0, "upper_mark_eV": -1.3}, "Pu 6d": {"electrons_per_atom": 2.4, "centre_eV": null, "lower_mark_eV": null, "upper_mark_eV": -1.8}, "Pu 5f": {"electrons_per_atom": 5.1, "centre_eV": -1.5, "lower_mark_eV": -2.6, "upper_mark_eV": -0.5}, "S 3p": {"electrons_per_atom": 4.7, "centre_eV": -2.43, "lower_mark_eV": -3.9, "upper_mark_eV": -0.8}}, "shares_within_0.3_eV_of_the_valence_band_top_percent": {"S 3p": 52, "Pu 5f": 33, "Ag 4d": 10, "Pu 6d": 2, "the rest": 3}, "shares_within_0.3_eV_of_the_conduction_band_bottom_percent": {"Pu 5f": 85, "S 3p": 10, "Pu 6d": 2, "Ag 4d": 1, "the rest": 2}, "shares_of_the_highest_filled_state_percent": {"S 3p": 60, "Pu 5f": 25, "Ag 4d": 11, "Pu 6d": 1, "the rest": 2}, "shares_of_the_lowest_empty_state_percent": {"Pu 5f": 91, "Pu 6d": 4, "S 3p": 4, "the rest": 1}, "other_spins_edge_below_the_valence_band_top_eV": 0.37, "other_spins_edge_above_the_conduction_band_bottom_eV": 1.37, "top_and_bottom_have_opposite_spins": false}, "structure": {"cell": {"a": 6.694, "b": 11.711, "c": 6.558, "beta": 110.42}, "sites": [["Li", "2a", 0, 0, 0], ["Li", "4g", 0, 0.3371, 0], ["Ag", "2d", 0, 0.5, 0.5], ["Pu", "4h", 0, 0.166, 0.5], ["S", "4i", 0.2362, 0, 0.7583], ["S", "8j", 0.2436, 0.1736, 0.2506]], "relaxed_in": "r²SCAN", "starting_structure": "a calculated one from the Alexandria database"}, "ground_state": {"method": "r²SCAN", "program": "our DFT code", "energy_above_hull_meV_per_atom": 7, "magnetic_order": "ferromagnetic"}, "notes_on_the_results": {"notes": ["Part of Pu 6d lies far down, among the s bands, which pull its lower mark down to −12.3 eV, and can pull its centre too, which comes out at −4.89 eV, so neither is given as a value.", "The remaining notes are on the crystal's structure and ground state.", "The ground state's moments on plutonium are the spins alone, without the orbital moments that spin–orbit coupling brings. The real moments on plutonium, and their order, may be quite different, or they may vanish."]}, "run_times": {"this_property": ["Our DFT code, r²SCAN single point with density of states (12 atoms, 180 k-points, 900-point k-mesh for the density of states, spin-polarised): 2.2 min on 16 vCPUs (Intel Xeon)."]}}